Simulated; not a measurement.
{"formula": "Ba3CaZn4", "space_group": "P4/mmm", "property": "relaxed structure and formation energy", "method": {"name": "r²SCAN", "program": "dft", "known_error": "On alloys and other crystals with few anions or none in our tests, it missed measured formation enthalpies by 0.05 eV per atom and volumes by 1.5% on average. Its competing phases and elements may have used any of our builds. Put on one zero, their energies agreed within 0.13 meV per atom in nine of ten, but about one magnetic run in fifty ended in another state."}, "notes": ["A learned potential took the relaxation's first steps, and DFT finished it. No distortion of lower symmetry was looked for, except any that an order of spins or orbitals brings, so the crystal may be unstable against one.", "The hull is built from a list of measured and predicted phases of these elements, in the same method. Most of those were relaxed by a learned potential and then loosely by DFT, which in a few left the potential's cell as it was.", "The states at the Fermi level are averaged over about 0.1 eV.", "A label such as Ba1 counts that element's sites, in the structure's order.", "The formation energy is relative to bcc Ba, fcc Ca and hcp Zn.", "Our list of phases has no other structure of this formula, so none was compared."], "structure": {"cell": {"a": 3.985, "c": 15.78}, "sites": [["Ba", "1a", 0, 0, 0], ["Ba", "2g", 0, 0, 0.2628], ["Ca", "1b", 0, 0, 0.5], ["Zn", "2h", 0.5, 0.5, 0.1295], ["Zn", "2h", 0.5, 0.5, 0.4071]], "relaxed_in": "r²SCAN", "before_relaxation": {"source": "a calculated one from the Alexandria database", "space_group": "P4/mmm", "cell": {"a": 4.041, "c": 15.735}, "sites": [["Ba", "1a", 0, 0, 0], ["Ba", "2g", 0, 0, 0.2632], ["Ca", "1b", 0, 0, 0.5], ["Zn", "2h", 0.5, 0.5, 0.1309], ["Zn", "2h", 0.5, 0.5, 0.4064]]}}, "values": {"formation_energy_eV_per_atom": -0.165, "energy_above_hull_meV_per_atom": 58, "cohesive_energy_eV_per_atom": 1.93, "band_gap_eV": 0.0, "states_at_fermi_level_per_eV_per_atom": 0.77, "unenhanced_sommerfeld_coefficient_mJ_per_K2_per_mol_of_atoms": 1.81, "density_g_per_cm3": 4.73, "volume_Å3_per_atom": 31.33, "magnetic_order": "none", "dimensions_of_bonding": 3, "is_polar": false, "nearest_neighbours_Å": {"Zn–Zn": 2.93, "Ca–Zn": 3.18, "Ba–Zn": 3.48}, "neighbours": {"Ba1": "8 Zn at 3.48 Å and 4 Ba at 3.99 Å", "Ba2": "8 Zn (4 at 3.52 and 4 at 3.62 Å), 1 Ca at 3.74 Å and 4 Ba at 3.99 Å", "Ca": "8 Zn at 3.18 Å and 2 Ba at 3.74 Å", "Zn1": "8 Ba (4 at 3.48 and 4 at 3.52 Å)", "Zn2": "1 Zn at 2.93 Å, 4 Ca at 3.18 Å and 4 Ba at 3.62 Å"}, "shortest_distances_of_other_pairs_Å": {"Ca–Ca": 3.99}, "lowest_mixture_of_other_formulas": [{"formula": "Ba2Zn", "space_group": "I4/mmm", "share_of_atoms": 0.469, "formation_energy_eV_per_atom": -0.149, "structure_is_from": "the Materials Project"}, {"formula": "CaZn2", "space_group": "Imma", "share_of_atoms": 0.375, "formation_energy_eV_per_atom": -0.318, "structure_is_from": "the Materials Project"}, {"formula": "Ba2Zn3", "space_group": "Immm", "share_of_atoms": 0.156, "formation_energy_eV_per_atom": -0.215, "structure_is_from": "Alexandria"}], "energy_above_that_mixture_meV_per_atom": 58}, "notes_on_the_results": {"notes": ["No lower state came from starting with parallel spins."]}, "run_times": {"relaxation_and_ground_state": ["The learned potential PET-MAD, first guess at the structure, which DFT may not use (8 atoms): 14 s on 4 vCPUs (AMD EPYC).", "r²SCAN single point, 5 runs (8 atoms): from 10 s (243 k-points, light settings) to 24 s (243 k-points, spin-polarised, light settings) on 4 vCPUs (AMD EPYC), summing to 79 s.", "r²SCAN relaxation (8 atoms, 196 k-points, 4 steps): 9 s on 16 vCPUs (AMD EPYC).", "r²SCAN single point with band energies (8 atoms, 196 k-points, bands at 111 k-points): 6 s on 16 vCPUs (AMD EPYC).", "Together these used 10 vCPU-minutes."]}}